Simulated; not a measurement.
{"formula": "Ca2ZnSi3", "space_group": "Fmmm", "property": "surface energy and work function", "of": {"face": "(1 1 1)", "termination": "ZnSi, with 2 Ca at 0.47 Å beneath it as cut"}, "method": {"name": "r²SCAN on a slab", "program": "dft", "known_error": "In our r²SCAN tests, work functions were 0.2 eV too low on average and up to 0.7 (37 faces of 16 crystals), and five elements' mean surface energies within 21% of measurement; compounds' are untested."}, "notes": ["The surface stress is rough: in our test on one face of a metal, it went from 0.8 to 1.9 N/m with the mesh and the thickness.", "The cut breaks 17.6 Ca–Si (3.20 to 3.22 Å), 8.8 Ca–Zn (3.20 to 3.22 Å) and 4.4 Zn–Si (2.33 Å) bonds per nm², for the two new faces together.", "The slab is bare and stoichiometric. A learned potential (PET-OMat) chose its cut and starting positions, from which r²SCAN relaxed it. A reconstruction may have been missed, and no other thickness was tried."], "caution": "The crystal's structure or ground state is in some doubt; see the notes after the results.", "values": {"surface_energy_J_per_m2": 0.83, "work_function_eV": 3.74, "tensile_surface_stress_averaged_over_directions_N_per_m": 0.8, "outer_atoms_move_out_from_slab_middle_A": {"Si": -0.04, "Zn": -0.07}}, "structure": {"cell": {"a": 8.11, "b": 8.718, "c": 14.036}, "sites": [["Ca", "8f", 0.25, 0.25, 0.25], ["Ca", "8h", 0, 0.2449, 0], ["Zn", "8i", 0, 0, 0.3336], ["Si", "8i", 0, 0, 0.1659], ["Si", "16n", 0.2491, 0, 0.4169]], "relaxed_in": "r²SCAN", "starting_structure": "a calculated one, made by putting other elements into a structure from the Materials Project or the Crystallography Open Database and relaxing it with the learned potential PET-OMat", "slab": {"atoms": 24, "thickness_A": 10.9, "surface_cell": {"a": 5.95, "b": 8.11, "gamma": 109.9}}}, "ground_state": {"method": "r²SCAN", "program": "dft", "energy_above_hull_meV_per_atom": 0, "magnetic_order": "none"}, "notes_on_the_results": {"notes": ["Another cut of this face gives 0.77 J/m².", "The remaining notes are on the crystal's structure and ground state.", "Learned potentials relaxed some other structures of this formula and put them higher, and DFT didn't calculate them, so one may still be lower."]}, "run_times": {"this_property": ["The learned potential PET-OMat, first guess at the structure, which DFT may not use (12 atoms): 8 s on 4 vCPUs (Intel Xeon).", "The learned potential PET-OMat, screening and relaxations of candidate slabs, 3 runs (at most 112 atoms): from 50 s (1 face) to 4.9 min (13 faces) on 16 vCPUs (AMD EPYC), summing to 6.8 min.", "r²SCAN relaxation in a fixed cell, 8 runs (cell with vacuum): from 39 s (48 atoms, 25 k-points, 4 steps) to 87 s (48 atoms, 25 k-points, 6 steps) on 16 vCPUs (Intel Xeon), summing to 8.8 min.", "r²SCAN single point, 11 runs: from 18 s (12 atoms, 10×10×10 k-mesh) to 92 s (48 atoms, 49 k-points, cell with vacuum) on 16 vCPUs, summing to 8.8 min.", "r²SCAN single point (12 atoms, 840 k-points): 2.3 min on 4 vCPUs (Intel Xeon).", "Together these used 6.7 vCPU-hours.", "These runs were for 8 cuts of its faces together."]}}